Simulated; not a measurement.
{"formula": "SrSiP2", "space_group": "I-42d", "property": "second-order optical susceptibility", "method": {"name": "r²SCAN perturbation theory to third order, for the electrons at low frequency with the ions held", "program": "The DFT code, with our own scripts for the figures over directions", "known_error": "In our tests on 17 crystals with gaps over 1.5 eV in r²SCAN, a main entry was typically 15% from the one measured with infrared light and at worst 3 times it, in NaNO₂, and small entries were far rougher."}, "notes": ["The response has local fields but no excitons, and keeps r²SCAN's own gap, which is about 1.5 eV on its k-mesh, though a mesh can miss the band edges.", "d is half of χ⁽²⁾, in Voigt's notation with x, y and z along a, b and c. Symmetry, and Kleinman's at low frequency, gives the entries that aren't listed, and all change sign in the inverted crystal.", "A powder's d is Kurtz and Perry's root mean square over orientations, which ignores phase matching. The largest d is a size, without its sign.", "Miller's ratio is the powder's d over the cube of the mean linear susceptibility.", "The remaining notes are on the crystal's structure and ground state.", "The gap in r²SCAN is typically 20 to 30% too narrow, by our tests."], "values": {"powder_d_pm_per_V": 22.6, "largest_d_with_pump_and_harmonic_polarised_alike_pm_per_V": 30.9, "light_polarised_for_that_d": "at θ = 55° from z and φ = 45° from x", "d_pm_per_V": {"d14": 26.8}, "refractive_indices_for_light_polarised": {"across c": 2.987, "along c": 2.77}, "miller_ratio_pm_per_V": 0.054}, "structure": {"cell": {"a": 6.85, "c": 7.84}, "sites": [["Sr", "4a", 0, 0, 0], ["Si", "4b", 0, 0, 0.5], ["P", "8d", 0.3424, 0.25, 0.125]], "relaxed_in": "r²SCAN", "starting_structure": "a calculated one from the Alexandria database"}, "ground_state": {"method": "r²SCAN", "program": "dft", "energy_above_hull_meV_per_atom": 15, "magnetic_order": "none"}, "notes_on_the_results": {"notes": ["The remaining notes are on the crystal's structure and ground state.", "The crystal lies 15 meV per atom above another structure of this formula, one from Alexandria in space group C2/c."]}, "run_times": {"this_property": ["r²SCAN DFPT Raman tensors and χ⁽²⁾ with their ground state (8 atoms, 4×4×4 k-mesh, 7×7×7 k-mesh for the density and further k-points of its own for the field's response): 45 s on 16 vCPUs (AMD EPYC)."]}}